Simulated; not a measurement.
{"formula": "Sr2Si5N8", "space_group": "Pmn2_1", "property": "the gap's shift by zero-point motion and by warming, and its slope", "method": {"name": "the gap with temperature, starting from the crystal as relaxed in r²SCAN", "program": "VASP 6.6.1; our DFT code; the learned potential PET-OMAD; the learned potential PET-MAD", "settings": {"functional": "r2SCAN"}, "run_in": "r²SCAN", "by_quantity": ["band gap: r²SCAN's gap plus its shift to 300 K, by r²SCAN's harmonic phonons, and in part a learned potential's expansion of a structure that it relaxed and DFT didn't", "slope of the gap with temperature, zero-point shift of the gap: r²SCAN's harmonic phonons, and in part a learned potential's expansion of a structure that it relaxed and DFT didn't"], "in_general": "Second-order perturbation theory (Allen, Heine and Cardona, non-adiabatic) shifts the ground state's band edges by PBEsol's or r²SCAN's harmonic phonons, corrected for long polar waves. Thermal expansion comes from a learned potential, which relaxes the crystal itself, and its effect from the ground state's method. Anharmonicity, spin–orbit coupling and excitons are omitted. PBE's zero-point shifts mostly lie within 25% of measured ones (Miglio and others, 2020), and slopes are usually too gentle. A run that names no functional takes r²SCAN where the tool allows that for the crystal, and otherwise PBEsol. In our tests on 15 crystals, r²SCAN's zero-point shifts were 40% over measured ones at the median. PBEsol's shifts are ABINIT's or Quantum ESPRESSO 7.5's, with our own pseudopotentials. r²SCAN's are VASP's, from displaced supercells. Our scripts join the sums and work out α, the expansion, supercells' force constants and, outside ABINIT, the longest waves."}, "caution": "Some of these results are doubtful; see the notes after them.", "structure": {"cell": {"a": 5.707, "b": 6.834, "c": 9.331}, "sites": [["Sr", "2a", 0, 0.117, 0], ["Sr", "2a", 0, 0.1285, 0.3682], ["Si", "2a", 0, 0.5801, 0.9071], ["Si", "2a", 0, 0.5982, 0.4663], ["Si", "2a", 0, 0.9453, 0.6907], ["Si", "4b", 0.2482, 0.6672, 0.1854], ["N", "2a", 0, 0.414, 0.5951], ["N", "2a", 0, 0.5746, 0.0965], ["N", "2a", 0, 0.8093, 0.8462], ["N", "2a", 0, 0.8255, 0.5299], ["N", "4b", 0.2473, 0.0872, 0.6964], ["N", "4b", 0.2494, 0.5559, 0.3573]], "relaxed_in": "r²SCAN", "starting_structure": "a calculated one from the Materials Project"}, "values": {"zero-point_shift_of_the_gap_with_r²SCAN's_phonons_in_meV": -411, "shift_of_the_gap_at_300_K_from_the_static_crystal's_with_r²SCAN's_phonons_in_meV": -497, "change_of_the_gap_with_temperature_near_300_K_with_r²SCAN's_phonons_in_meV/K": -0.524, "change_of_the_gap_with_temperature_near_300_K_at_a_fixed_lattice_with_r²SCAN's_phonons_in_meV/K": -0.484, "zero-point_shift_of_the_gap_at_a_fixed_lattice_with_r²SCAN's_phonons_in_meV": -392, "shift_of_the_gap_at_300_K_at_a_fixed_lattice_with_r²SCAN's_phonons_in_meV": -471, "band_gap_at_300_K_with_r²SCAN's_phonons_in_eV": 3.23, "Fröhlich_coupling_α_of_the_more_strongly_coupled_carrier_with_r²SCAN's_phonons": 3.1}, "notes_on_the_results": {"notes": ["The gap with temperature, by the non-adiabatic theory of Allen, Heine and Cardona in VASP, with r²SCAN's electrons and harmonic phonons in the ground state's own cell. Between the ground state's band edges this calculation has a gap of 3.73 eV.", "At a fixed lattice, zero-point motion moves the valence edge (at a point near k = (0, 0.2, 0)) by +212 meV and the conduction edge (at the zone-boundary point k = (0, 0.5, 0)) by −180, and so the gap by −392. At 300 K these are +251, −221 and −471 meV.", "For comparison, the long-range field of polar phonons alone would bind a hole by 195 meV (α = 3.1, with ⟨√m⟩² = 1.6 electron masses), and an electron by 156 meV (α = 2.5, with ⟨√m⟩² = 1.1 electron masses). That is Fröhlich's αħω, with ε∞ = 4.3, ε₀ = 12.4 and a mean polar phonon of 62 meV. The Born charges and ε∞ are by perturbation theory in our DFT code, with r²SCAN.", "The phonons' mean energy is 65 meV. The atoms' root mean square displacements along one axis at 0 and 300 K are, in pm: N 5.3 and 7.5; Si 3.9 and 5.4; Sr 4.2 and 8.6.", "The thermal expansion is by the quasi-harmonic approximation to first order, in the learned potential PET-OMAD, on a structure that the potential relaxed and DFT didn't. Put on the ground state's own cell, it changes the volume by +0.74% at 0 K and +0.93% at 300 K, by which temperature it has changed a by +0.31%, b by +0.52% and c by +0.11%. In r²SCAN that moves the gap by −19 and −25 meV, with a slope of −0.040 meV/K near 300 K. A second learned potential, PET-MAD, gives its own expansion, likewise of a structure that it relaxed, by which the gap in r²SCAN moves by −16 and −18 meV, with a slope of −0.015 meV/K. Such potentials' expansions are typically 10 to 20% off measurement, and they often err on which axis expands more.", "In all, the gap lies −411 meV from the static crystal's at 0 K, and −497 meV at 300 K. Near 300 K it changes by −0.524 meV/K: −0.484 by vibrations and −0.040 by expansion. With r²SCAN's static gap of 3.73 eV, that leaves 3.23 eV at 300 K.", "The phonons were calculated in one supercell, of 60 atoms and with one wave vector for its electrons, and interpolated to a mesh of 14×12×8, with a correction for longer polar waves. Halving that mesh moves the shifts at 0 and 300 K by 15 and 2 meV, and the slope by 0.05 meV/K. Another valley lies close to the conduction edge, and may shift differently. The sum's broadening, of 20 meV, makes the polar phonons' part of the slope a tenth or two too steep. The interpolation has the atoms' dipoles but not their quadrupoles, which overstates the piezoelectric coupling to sound, and can steepen the gap's fall by a few hundredths of a meV/K. A few long sound waves come out imaginary or next to zero from the interpolation, and the imaginary ones are left out."], "on_the_method": {"caveats": ["The interpolation has the atoms' dipoles but not their quadrupoles, which overstates the piezoelectric coupling to sound, and can steepen the gap's fall by a few hundredths of a meV/K. A few long sound waves come out imaginary or next to zero from the interpolation, and the imaginary ones are left out.", "A second learned potential, PET-MAD, gives its own expansion, likewise of a structure that it relaxed, by which the gap in r²SCAN moves by −16 and −18 meV, with a slope of −0.015 meV/K. Such potentials' expansions are typically 10 to 20% off measurement, and they often err on which axis expands more."]}}, "run_times": {"this_calculation": ["Our DFT code, r²SCAN single point (30 atoms, 36 k-points): 13 s on 4 vCPUs (AMD EPYC).", "Our DFT code, r²SCAN single point, 7 runs (30 atoms, 120 k-points): 9 to 24 s each on 16 vCPUs, summing to 1.8 min.", "Our DFT code, r²SCAN DFPT permittivity and Born charges with their ground state (30 atoms, 36 k-points, further k-points of its own for the field's response): 32 s on 16 vCPUs (AMD EPYC).", "The learned potential PET-OMAD, relaxation, and quasi-harmonic phonons in supercells (30-atom unit cell): 10 min on 4 vCPUs (AMD EPYC).", "Our DFT code, r²SCAN single point with band energies, 7 runs (30 atoms): from 13 s (24 k-points, bands at 50 k-points) to 37 s (24 k-points, bands at 76 k-points) on 16 vCPUs, summing to 2.9 min.", "Our DFT code, r²SCAN single point with band energies, 2 runs (30 atoms, 36 k-points, bands at 4 k-points): 22 to 24 s each on 4 vCPUs (AMD EPYC).", "The learned potential PET-MAD, relaxation, and quasi-harmonic phonons in supercells (30-atom unit cell): 14 min on 4 vCPUs (AMD EPYC)."]}}